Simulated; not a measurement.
{"formula": "MgHf2Pt9", "space_group": "P4/mmm", "property": "plasma frequency and Fermi velocity", "method": {"name": "r²SCAN", "program": "The DFT code and BoltzTraP2 26.3.1", "known_error": "In our tests on 28 metals, its plasma frequencies missed the measured ones by 13% in the median and were mostly too high, most of all in the magnets Fe and FeSn, at 1.7 and 2.6 times the measured."}, "notes": ["BoltzTraP2 interpolated the bands from 1734 irreducible k-points. The sums over the Fermi surface are at 300 K, without spin–orbit coupling. The plasma frequency is Drude's, unscreened. All electrons are taken to have one mean free path λ, which isn't calculated. Correlations that make electrons heavier are left out."], "structure": {"cell": {"a": 3.986, "c": 11.905}, "sites": [["Mg", "1a", 0, 0, 0], ["Hf", "2g", 0, 0, 0.3275], ["Pt", "1c", 0.5, 0.5, 0], ["Pt", "2e", 0, 0.5, 0.5], ["Pt", "2h", 0.5, 0.5, 0.3327], ["Pt", "4i", 0, 0.5, 0.1649]], "relaxed_in": "r²SCAN", "starting_structure": "a calculated one from the Alexandria database"}, "values": {"plasma_frequency_eV": 3.75, "rms_fermi_velocity_1e5_m_per_s": 4.06, "resistivity_times_mean_free_path_1e-16_ohm_m2": 16.7, "lowest_plasma_frequency_eV": 3.56, "highest_plasma_frequency_eV": 3.85, "resistivity_times_mean_free_path_along_best_axis_1e-16_ohm_m2": 15.7, "resistivity_times_mean_free_path_along_worst_axis_1e-16_ohm_m2": 19.3}, "ground_state": {"method": "r²SCAN", "program": "dft", "energy_above_hull_meV_per_atom": 0, "magnetic_order": "none"}, "notes_on_the_results": {"notes": ["The plasma frequency is 3.85 eV in the ab plane and 3.56 along c, with a root mean square of 3.75. On their own k-mesh, these sums have 0.52 states per eV and atom at the Fermi level.", "The resistivity times λ is 15.7 × 10⁻¹⁶ Ω m² in the ab plane and 19.3 along c, with a harmonic mean of 16.7."]}, "run_times": {"this_property": ["r²SCAN single point with band energies (12 atoms, 256 k-points, bands at 50 k-points): 25 s on 4 vCPUs (AMD EPYC).", "r²SCAN single point with band energies, 9 runs (12 atoms, 256 k-points): from 11 s (bands at 126 k-points) to 30 s (bands at 867 k-points) on 16 vCPUs (AMD EPYC), summing to 3.3 min.", "BoltzTraP2, band interpolation and Boltzmann transport, 5 runs (12 atoms, 10 bands): from 5 s (50 irreducible k-points) to 25 s (1,734 irreducible k-points) on 4 vCPUs (Intel Xeon), summing to 51 s.", "Together these used 58 vCPU-minutes."]}}